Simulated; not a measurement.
{"formula": "C18H14N2O2S2", "space_group": "P2_1/c", "property": "spin–orbit splittings at the band edges", "method": {"name": "r²SCAN with spin–orbit coupling", "program": "dft", "known_error": "In our tests on 11 semiconductors with no atom heavier than tellurium, r²SCAN's split-off energies were typically 5% under the measured ones (in Carrier and Wei, arXiv:cond-mat/0403409), while its gaps are usually too narrow, and its spin splittings have had only one test against measurement (Sakano et al., arXiv:1205.3005)."}, "notes": ["The bands, and so the gap, were made self-consistent with spin–orbit coupling, with no atom moved.", "The crystal has an inversion, which with time reversal keeps every level twofold, so no band's spins are split.", "Coordinates of k are in the reciprocal axes of the conventional cell.", "The remaining notes are on the crystal's structure and ground state.", "In a crystal of molecules, the gap in r²SCAN+rVV10 was typically 35 to 45% narrower than by G₀W₀ in our tests."], "values": {"r²SCAN_gap_without_the_coupling_eV": 2.12, "r²SCAN_gap_with_the_coupling_eV": 2.12, "valence_top_at": "near k = (0, 0, 0.33)", "conduction_bottom_at": "near k = (0, 0, 0.33)", "valence_spin_splitting_meV": 0, "valence_spin_splitting_coefficient_α_eV_Å": 0, "conduction_spin_splitting_meV": 0, "conduction_spin_splitting_coefficient_α_eV_Å": 0}, "measured": ["Measured: optical gap 2.46 eV (diffuse reflectance)."], "structure": {"cell": {"a": 3.829, "b": 10.384, "c": 18.429, "beta": 92.42}, "sites": [["C", "4e", 0.0629, 0.1277, 0.264], ["C", "4e", 0.0753, 0.5593, 0.9931], ["C", "4e", 0.1031, 0.0165, 0.3833], ["C", "4e", 0.1187, 0.1322, 0.1903], ["C", "4e", 0.1749, 0.0236, 0.3069], ["C", "4e", 0.2358, 0.1289, 0.0419], ["C", "4e", 0.2919, 0.0301, 0.158], ["C", "4e", 0.3545, 0.577, 0.7737], ["C", "4e", 0.4114, 0.574, 0.7004], ["H", "4e", -0.048, 0.1378, 0.0435], ["H", "4e", 0.023, 0.2135, 0.1584], ["H", "4e", 0.079, 0.7064, 0.2122], ["H", "4e", 0.3096, 0.105, 0.9872], ["H", "4e", 0.3585, 0.2195, 0.0596], ["H", "4e", 0.4507, 0.6572, 0.8065], ["H", "4e", 0.4462, 0.1506, 0.8253], ["O", "4e", 0.3575, 0.0243, 0.0867], ["N", "4e", 0.1742, 0.5838, 0.9252], ["S", "4e", 0.0928, 0.6474, 0.0725]], "relaxed_in": "r²SCAN+rVV10", "starting_structure": "a measured one from the Crystallography Open Database"}, "ground_state": {"method": "r²SCAN+rVV10", "program": "dft", "energy_above_hull_meV_per_atom": 234, "magnetic_order": "none"}, "notes_on_the_results": {"notes": ["Without the coupling, neither edge is a threefold level that lies clear of the other bands, so no split-off energy is given.", "The remaining notes are on the crystal's structure and ground state.", "Its volume ends 7% smaller than in the measured structure from which it began. The calculation leaves out thermal and zero-point expansion."]}, "run_times": {"this_property": ["r²SCAN single point, 2 runs (76 atoms): 13 s (16 k-points) and 27 s (54 k-points) on 16 vCPUs (Intel Xeon).", "r²SCAN single point with band energies, 4 runs (76 atoms, 16 k-points): from 17 s (bands at 15 k-points) to 37 s (bands at 17 k-points) on 16 vCPUs (Intel Xeon), summing to 98 s.", "r²SCAN+SOC single point with band energies (76 atoms, 16 k-points, with a search for the band edges over many further k-points): 33 s on 16 vCPUs (Intel Xeon).", "Together these used 46 vCPU-minutes."]}}